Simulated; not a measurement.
{"film": "amorphous Ga–Zn oxide (Ga:Zn = 1:2)", "defect": "one F in place of an O", "method": "Plane-wave PAW DFT in our DFT code, at the one k-point (¼, ¼, ¼) and at the film's own fixed lattice. r²SCAN found the structures, with the middle of a smooth cutoff at 330 eV in the searches and then at 540 eV. HSE06, DD-PBE0 and HISS are single points at those structures, at 510 eV. DD-PBE0 has 1/ε∞ = 0.302 of exact exchange, by the film's calculated ε∞, and HISS is a double range-separated hybrid. An even number of electrons was relaxed without spin, and then tested for a lower magnetic state in r²SCAN, but not in the hybrids. \"HSE06, relaxed\" is no single point, but has each structure converged again in HSE06. At each charge DFT relaxed starting structures about the site. Where a first round of those gave a form of the wanted sort, with an even number of electrons, a learned potential proposed more. The lowest form of that sort was taken, which needn't be the lowest in the cell. Where hops were searched, it then settled, step by step, into any lower minimum that it reaches with its charge kept, either over less than 0.2 eV or, if that minimum is no hop away, by a way no higher than its lowest hop. The film wasn't annealed about it. At +1 it's the ion F⁻ at the chosen O's site, or within 2.5 Å of it. At −1, r²SCAN searched for a form that traps two further electrons on metals, of which one lies within 4.2 Å of that site or of the ion. Where there is none, or the level (+1/−1) lies over the conduction edge, it's a shallow donor as far as this search shows, and any such trap is at most metastable. Its starts had the ion at or beside its site, so that form and level are for an ion that has had no time to diffuse away. Parting into a neutral vacancy and a distant ion is often lower, and is estimated apart, where both were calculated. That adds the vacancy's formation energy to that of the added ion that is its cell's lowest in r²SCAN, with no interaction or barrier. Charge 0 wasn't searched, since all three traps of one electron that we tested gave it to the band in a larger cell. A formation energy has the Fermi level at the same method's conduction edge, counts F from ½F₂ and O from ½O₂ at rest, and has Kumagai and Oba's correction for a charge's images. A level (q/q′) is the Fermi level at which those charges' lowest forms tie. Unless they say otherwise, levels are counted from the same method's conduction edge in the perfect cell, with its atoms at rest, so a positive one is in the band. The valence edge is that cell's highest filled level, and a level under it means that the holes would rather be in the band. Two charges' forms may lie at different places, and what is calculated from both then includes the energy of that move. A site that has no such form, as one that traps nothing, has no value. Two sites that lead to one form count once. Each quantity is over the sites that have it in all the methods shown, if there are at least four, and a method that lacks over a fifth of its sites isn't shown. Any groups are by the metals about the defect's anion, or for a level or a filling about the O that was taken out.", "film's_making": "The film is modelled by 7 cubic, periodic and stoichiometric cells of 156 atoms, with no surface and no hydrogen of their own. A learned potential cooled each from a melt, at 30 K/ps from 1,900 to 700 K, at no pressure. Most compositions were cooled more slowly, but those like this one then tend to crystallise. 1 more of this film's cells was dropped for beginning to crystallise. r²SCAN relaxed the cells to zero pressure, though a cube keeps a shear stress of about 1 GPa, and aged them: it put a vacancy (neutral, and +2) or a proton at each O, or a hydride beside each metal atom, relaxed, undid that and relaxed again, and kept any form that was over 0.04 eV lower with no O–O or metal–metal bond. A wider search can still find lower ones. A sputtered or ALD film isn't made so, and its structure may differ.", "known_errors": {"levels": "At 30 sites of ten such defects in three compositions, r²SCAN's search was repeated with up to twice the starts and other random shakes. Of their 55 forms, 51 kept their energy within 0.05 eV. The other four differed by 0.3 to 0.5 eV (20 to 35% of r²SCAN's mean gap), two each way, so a search can miss a lower form. The two that fell were among the five traps beside F or Cl, so the level (+1/−1) may well be too high, there by 0.15 eV. In cells four times as large, relaxed again in r²SCAN at the lower cutoff and with no new search, 55 formation energies moved by 0.13 eV, and 39 levels by 0.12 (root mean squares; both about 9% of that gap). Those of charged added O, of two holes and of two trapped electrons moved by up to 0.5. At the same structures, 16 r²SCAN levels differed in VASP by 0.04 eV, and 47 formation energies by 0.08 (root mean squares; 3 and 6% of that gap). From each method's conduction edge, 27 two-electron levels of added O, and of N, F or Cl in an O's place, lay on average 0.60 eV higher in r²SCAN than in the RPA with G₀W₀'s edge, and 0.42 higher in HSE06 (20 and 14% of G₀W₀'s gap). DD-PBE0's and HISS's differed from the RPA's by 2 and 4% of it (root mean squares)."}, "lab_check": {"levels": "No energy or level of this defect in an amorphous film was compared with a measurement, so those and their trends with composition are unchecked. In crystals, the enthalpies of making ZnF₂ and GaF₃ from their metals' oxides and F₂, with O₂ given off, were compared with measured ones, at 298 K and with r²SCAN's harmonic modes. HSE06's were 2.5% off (0.05 eV for each F; a root mean square), within our bar of 0.2 eV, r²SCAN's and DD-PBE0's 3%, and HISS's 6%. In crystalline In₂O₃ and ZnO, r²SCAN's search found no form that traps further electrons. That agrees with measured films of In₂O₃ and (Mg,Zn)O, in which F is a shallow donor, though most of their F gives no carrier. HSE06's gap of amorphous InGaZnO₄ is 21% under measured ones, and DD-PBE0's and HISS's are 8 to 9% over."}, "density_g/cm³": 5.14, "sites": "14 in 7 cells, each an O that was chosen at random, apart from its cell's others", "of_which_are_in_a_lower_form_of_their_cell,_to_which_the_defect_led,_and_needn't_be_typical": 1, "of_which_had_their_hops_searched,_and_so_could_settle_lower": 14, "mean_gap_eV": {"r²SCAN": 1.54, "HSE06": 2.76, "DD-PBE0": 3.98, "HISS": 3.66, "HSE06, relaxed": 2.78}, "sites_with_a_form_from_r²SCAN's_search,_by_charge": {"+1": 14, "−1": 14}, "sites_with_both_even_charges,_by_the_stablest_at_the_conduction_edge": {"r²SCAN": {"+1": 14}, "HSE06": {"+1": 13, "−1": 1}, "DD-PBE0": {"−1": 9, "+1": 5}, "HISS": {"+1": 10, "−1": 4}, "HSE06, relaxed": {"+1": 12, "−1": 2}}, "the level (+1/−1) from the conduction edge, in eV": {"sites": 14, "mean": {"r²SCAN": 0.61, "HSE06": 0.39, "DD-PBE0": -0.08, "HISS": 0.16, "HSE06, relaxed": 0.37}, "standard_deviation": {"r²SCAN": 0.25, "HSE06": 0.27, "DD-PBE0": 0.28, "HISS": 0.31, "HSE06, relaxed": 0.27}, "least": {"r²SCAN": 0.21, "HSE06": -0.02, "DD-PBE0": -0.51, "HISS": -0.32, "HSE06, relaxed": -0.04}, "most": {"r²SCAN": 1.17, "HSE06": 0.99, "DD-PBE0": 0.56, "HISS": 0.83, "HSE06, relaxed": 0.97}, "HSE06's_mean_by_the_metals": {"Ga2Zn": "0.45 at 3 sites", "GaZn3": "0.15 at 5 sites", "Zn4": "0.57 at 3 sites"}, "note": "At 5 of the 14 the trap is shallow in r²SCAN, and a larger cell may not hold it."}, "the formation energy at charge +1, in eV": {"sites": 14, "mean": {"r²SCAN": -0.8, "HSE06": -0.54, "DD-PBE0": -0.07, "HISS": -0.25, "HSE06, relaxed": -0.53}, "standard_deviation": {"r²SCAN": 0.36, "HSE06": 0.4, "DD-PBE0": 0.43, "HISS": 0.49, "HSE06, relaxed": 0.4}, "least": {"r²SCAN": -1.58, "HSE06": -1.43, "DD-PBE0": -1.03, "HISS": -1.39, "HSE06, relaxed": -1.42}, "most": {"r²SCAN": -0.39, "HSE06": -0.05, "DD-PBE0": 0.45, "HISS": 0.32, "HSE06, relaxed": -0.03}, "HSE06's_mean_by_the_metals": {"GaZn": "-0.53 at 4 sites", "GaZn2": "-0.43 at 6 sites"}}, "the formation energy at charge −1, in eV": {"sites": 14, "mean": {"r²SCAN": 0.42, "HSE06": 0.24, "DD-PBE0": -0.23, "HISS": 0.07, "HSE06, relaxed": 0.22}, "standard_deviation": {"r²SCAN": 0.43, "HSE06": 0.46, "DD-PBE0": 0.48, "HISS": 0.55, "HSE06, relaxed": 0.46}, "least": {"r²SCAN": -0.24, "HSE06": -0.46, "DD-PBE0": -0.95, "HISS": -0.81, "HSE06, relaxed": -0.49}, "most": {"r²SCAN": 1.08, "HSE06": 0.95, "DD-PBE0": 0.52, "HISS": 0.93, "HSE06, relaxed": 0.92}, "HSE06's_mean_by_the_metals": {"GaZn": "0.10 at 5 sites", "GaZn2": "0.26 at 4 sites", "Zn3": "0.47 at 3 sites"}, "note": "At 5 of the 14 the trap is shallow in r²SCAN, and a larger cell may not hold it."}, "the Fermi level at which the ion at charge +1 would take two electrons and part into a neutral vacancy and a distant ion, from the conduction edge, in eV": {"sites": 12, "mean": {"r²SCAN": 0.46, "HSE06": 0.22, "DD-PBE0": -0.26, "HISS": -0.06, "HSE06, relaxed": 0.21}, "standard_deviation": {"r²SCAN": 0.23, "HSE06": 0.24, "DD-PBE0": 0.25, "HISS": 0.25, "HSE06, relaxed": 0.24}, "least": {"r²SCAN": 0.12, "HSE06": -0.07, "DD-PBE0": -0.55, "HISS": -0.32, "HSE06, relaxed": -0.09}, "most": {"r²SCAN": 1.03, "HSE06": 0.85, "DD-PBE0": 0.4, "HISS": 0.61, "HSE06, relaxed": 0.82}, "HSE06's_mean_by_the_metals": {"Ga2Zn": "0.23 at 3 sites", "GaZn3": "0.14 at 4 sites", "Zn4": "0.41 at 3 sites"}}, "the energy of filling the same site's vacancy from ½F₂, from charge 0 to +1, with electrons at the conduction edge, in eV": {"sites": 12, "mean": {"r²SCAN": -4.51, "HSE06": -4.09, "DD-PBE0": -3.71, "HISS": -4.16, "HSE06, relaxed": -4.06}, "standard_deviation": {"r²SCAN": 0.38, "HSE06": 0.38, "DD-PBE0": 0.39, "HISS": 0.41, "HSE06, relaxed": 0.38}, "least": {"r²SCAN": -5.31, "HSE06": -4.98, "DD-PBE0": -4.69, "HISS": -5.24, "HSE06, relaxed": -4.95}, "most": {"r²SCAN": -3.91, "HSE06": -3.59, "DD-PBE0": -3.25, "HISS": -3.76, "HSE06, relaxed": -3.56}, "HSE06's_mean_by_the_metals": {"Ga2Zn": "-4.05 at 3 sites", "GaZn3": "-3.98 at 4 sites", "Zn4": "-4.29 at 3 sites"}}, "the energy of filling the same site's vacancy from ½F₂, from charge +2 to +1, with electrons at the conduction edge, in eV": {"sites": 12, "mean": {"r²SCAN": -4.9, "HSE06": -5.04, "DD-PBE0": -5.65, "HISS": -5.77, "HSE06, relaxed": -5.04}, "standard_deviation": {"r²SCAN": 0.42, "HSE06": 0.45, "DD-PBE0": 0.45, "HISS": 0.5, "HSE06, relaxed": 0.45}, "least": {"r²SCAN": -5.53, "HSE06": -5.72, "DD-PBE0": -6.3, "HISS": -6.47, "HSE06, relaxed": -5.73}, "most": {"r²SCAN": -4.18, "HSE06": -4.31, "DD-PBE0": -5.0, "HISS": -5.16, "HSE06, relaxed": -4.32}, "HSE06's_mean_by_the_metals": {"Ga2Zn": "-5.17 at 3 sites", "GaZn3": "-4.71 at 4 sites", "Zn4": "-5.01 at 3 sites"}}}